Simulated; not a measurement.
{"material": "amorphous Ge₄₀As₂₂Se₃₈", "nominal_atomic_percent": {"As": 22.0, "Ge": 40.0, "Se": 38.0}, "how_its_cells_were_made": "A learned potential (a NEP) cooled 6 melts of about 100 atoms (starting temperature 1200 K) at 0.7 K/ps, under 0.3 GPa, and another, PET-MAD, annealed them. VASP, in r²SCAN+rVV10 without spin, then relaxed each glass's atoms and volume at 0 K. The melts were cooled under a load, which was chosen to bring six trial glasses near their measured densities. So fast a quench leaves more disorder than a real glass has, and the composition may really crystallise or unmix.", "cells": 6, "density": {"method": "The volume that VASP's r²SCAN+rVV10 gave after the learned potential's quench.", "known_error": "It was about 4% under the measured density in 32 chalcogenide glasses and films.", "g_per_cm3": 4.81}, "thermal_conductivity": {"method": "Calculated by the harmonic theory of Allen and Feldman, in r²SCAN+rVV10 without spin, by our plane-wave PAW DFT code. That relaxed each cell's atoms again at its volume, to 0.003 eV/Å, and found its force constants by perturbation theory, at 300 eV and Γ. They were interpolated to 4×4×4 wavevectors, with the long-ranged forces of the Born charges. Those forces are left out in cell 1, where the filled and empty levels at that k-point, which may be a defect's, lie within 0.5 eV, and the levels there are smeared by 0.05 eV. A mode's diffusivity sums its couplings to the others by the heat flux, and we gave that sum's delta function a Gaussian's standard deviation of 0.44 to 0.45 meV, which is four spacings of the lower half of the modes. The modes have Bose–Einstein statistics, and the structure is frozen at every temperature. Anharmonicity, the long free paths of sound waves, any electrons' heat and a film's interfaces are left out.", "known_error": "It usually reads low, and it failed its check on changes. For about 35 chalcogenide glasses and films at room temperature, it gave a median of about 0.75 of the measured value, and 0.6 to 1.15 for eight in ten. Most bulk selenides read about 0.7, as did Ge₂Sb₂Te₅, the best-measured film, while one laboratory's films and two Te-rich glasses mostly read high. It followed the changes among bulk Ge–Ga–Se glasses, but among like tellurides it did worse than assuming none. Other temperatures are unchecked, and many such glasses soften or crystallise below 600 K.", "numerical_tests": "In tests on about ten chalcogenide cells, another k-point moved the value at 300 K by up to 4%, and the recommended 500 eV by about 1% at most. Leaving out the Born charges' forces lowered it by 2 to 6%. VASP's force constants, with our own sum, gave 7% more in one cell. Twice the atoms moved GeSe₂'s by −1 ± 3%.", "at_300_k_w_per_m_k": 0.201, "its_standard_error_over_the_cells": 0.005, "by_cell_at_300_k_w_per_m_k": {"1": 0.206, "2": 0.189, "3": 0.205, "4": 0.221, "5": 0.193, "6": 0.191}, "thermal_diffusivity_at_300_k_mm2_per_s": 0.133, "by_temperature_w_per_m_k": {"100 K": 0.177, "150 K": 0.191, "200 K": 0.196, "250 K": 0.199, "300 K": 0.201, "400 K": 0.203, "500 K": 0.203, "600 K": 0.204}}, "minimum_thermal_conductivity": {"method": "Cahill and Pohl's formula, for comparison, with the speeds of sound from Voigt's averages of VASP's r²SCAN+rVV10 elastic constants. For those a learned potential proposed how the ions follow a strain.", "known_error": "It reads high. For about 35 chalcogenides, the value at 300 K was a median 1.3 times the measured one, and 1.1 to 2.1 for eight in ten. Such cells' Young's moduli average about 14% under the measured ones, so the speeds are probably a little low.", "longitudinal_and_transverse_speeds_km_per_s": [2.98, 1.65], "at_300_k_w_per_m_k": 0.39, "at_high_temperature_w_per_m_k": 0.4}, "thermodynamics": {"method": "Our harmonic sums over the same r²SCAN+rVV10 modes of our DFT code, at constant volume.", "known_error": "They weren't checked against measurements. They leave out anharmonicity, expansion, the glass transition and the configurational entropy.", "heat_capacity_j_per_g_k": {"100 K": 0.223, "150 K": 0.271, "200 K": 0.294, "250 K": 0.306, "300 K": 0.313, "400 K": 0.32, "500 K": 0.324, "600 K": 0.326}, "vibrational_entropy_at_300_k_j_per_k_and_mole_of_atoms": 38.5, "zero_point_energy_mev_per_atom": 27.9}, "vibrations": {"method": "Our sums over the same harmonic r²SCAN+rVV10 modes and Allen–Feldman diffusivities of our DFT code, with the cells pooled. A participation ratio is 1 where all atoms share a mode's energy equally.", "known_error": "They weren't checked against measurements. In four cells of various glasses, VASP's wavenumbers agreed within about 5 cm⁻¹ (root mean square). So small a cell describes the lowest band poorly, and overstates a localised mode's participation ratio.", "columns": ["per cent of the modes", "their mean diffusivity in mm²/s", "per cent of the conductivity at 300 K", "their mean participation ratio at Γ", "per cent of the infrared intensity at Γ, by the Born charges of cells 2, 3, 4, 5 and 6"], "by_wavenumber_per_cm": {"0 to 20": [0.8, 0.939, 6.1, 0.27, 1.0], "20 to 40": [5.5, 0.39, 17.0, 0.43, 1.3], "40 to 60": [8.9, 0.284, 20.0, 0.46, 2.5], "60 to 80": [10.7, 0.22, 18.5, 0.49, 4.1], "80 to 100": [10.8, 0.171, 14.4, 0.49, 5.2], "100 to 120": [8.7, 0.127, 8.5, 0.46, 4.6], "120 to 140": [5.2, 0.081, 3.3, 0.33, 4.4], "140 to 160": [3.8, 0.051, 1.4, 0.2, 6.2], "160 to 180": [5.4, 0.044, 1.8, 0.19, 8.0], "180 to 200": [6.1, 0.04, 1.8, 0.22, 10.6], "200 to 220": [6.6, 0.033, 1.6, 0.19, 10.5], "220 to 240": [7.6, 0.035, 1.9, 0.2, 14.3], "240 to 260": [8.8, 0.034, 2.1, 0.2, 10.8], "260 to 280": [6.4, 0.025, 1.1, 0.15, 9.7], "280 to 300": [4.1, 0.018, 0.5, 0.09, 6.4], "300 to 320": [0.5, 0.001, 0.0, 0.03, 0.5]}}, "dielectric_response": {"method": "Perturbation theory in r²SCAN+rVV10 by our DFT code, on one shifted k-point, with the ions' part from the harmonic modes at Γ. One soft mode can dominate that part in a cell, so these are medians over cells 2, 3, 4, 5 and 6.", "known_error": "These weren't checked against measurements, and defect levels in a quenched cell's gap can inflate them. In 99 chalcogenide cells the electronic constant was a median 6% above that of a method in VASP, and the static one 9%. In cells 2, 3, 4, 5 and 6, the program warned that the k-points may be too few for this response.", "electronic_dielectric_constant": 14.1, "static_dielectric_constant": 21.2, "mean_born_charges_e": {"As": -0.25, "Ge": 1.88, "Se": -1.83}}, "run_times": ["r²SCAN+rVV10 relaxation, perturbation theory and Allen–Feldman sums in our DFT code (100 atoms): 885 s on 16 vCPUs (AMD EPYC).", "r²SCAN+rVV10 relaxation, perturbation theory with a field and Allen–Feldman sums in our DFT code, 5 runs (100 atoms): 884 to 1,133 s each on 16 vCPUs (AMD EPYC)."]}